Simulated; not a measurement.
{"formula": "Fe6AlB2", "space_group": "Immm", "property": "magnetic ground state among collinear orders", "method": {"name": "r²SCAN", "program": "dft", "known_error": "On metals of V to Ni other than oxides and halides in our tests, it told rightly whether a magnet has a net moment or is an antiferromagnet in 82 of 96, made strong magnets' net moments 14% too large on average, and gave moments to 13 of 22 that have no magnetic order. Its competing phases and elements may have used one too. Put on one zero, their energies agreed within 0.13 meV per atom in nine of ten, but about one magnetic run in fifty ended in another state."}, "notes": ["The moments are spins alone, and a site's is that within a sphere whose radius is about 0.4 of its atom's shortest bond.", "A label such as Fe1 counts that element's sites, in the structure's order.", "Moments that are too large can reverse the polarisation's sign, as they do in iron.", "r²SCAN puts the magnetic metals Cr, Fe and Co too low in energy beside many of their compounds, so one that has been made can seem unstable, most of all where that element is among its competing phases.", "In our tests r²SCAN made most magnetic metals' net moments too large, a few by over half. A weak moment can be several times too large, and even a large one may not be real."], "caution": "Some of these results are doubtful; see the notes after them.", "structure": {"cell": {"a": 6.709, "b": 7.091, "c": 7.815}, "sites": [["Fe", "8l", 0, 0.2197, 0.2476], ["Fe", "8m", 0.2996, 0, 0.3184], ["Fe", "8n", 0.2916, 0.2004, 0], ["Al", "2a", 0, 0, 0], ["Al", "2c", 0.5, 0.5, 0], ["B", "4g", 0, 0.36, 0], ["B", "4j", 0.5, 0, 0.1109]], "relaxed_in": "r²SCAN", "starting_structure": "a calculated one from the Alexandria database"}, "values": {"magnetic_order": "ferromagnetic", "kind_of_order_is_decided_in_this_method": true, "net_moment_μB_per_formula_unit": 14.16, "magnetisation_T": 1.78, "site_moments_μB": {"Fe1": 2.6, "Fe2": 2.44, "Fe3": 2.36, "Al1": -0.1, "Al2": -0.14, "B1": -0.15, "B2": -0.1}, "spin_polarisation_at_fermi_level_percent": -40, "list_of_orders": [{"order": "parallel spins", "energy_meV_per_magnetic_atom": 0}, {"order": "spins opposed in none of the Fe1–Fe2 pairs at 2.45 Å, half of the Fe1–Fe3 pairs at 2.48 Å, none of the Fe1–Fe2 pairs at 2.60 Å and half of the Fe2–Fe3 pairs at 2.87 Å", "energy_meV_per_magnetic_atom": 130}, {"order": "spins opposed in half of the Fe1–Fe2 pairs at 2.45 Å, none of the Fe1–Fe3 pairs at 2.48 Å, half of the Fe1–Fe2 pairs at 2.60 Å and half of the Fe2–Fe3 pairs at 2.87 Å", "energy_meV_per_magnetic_atom": 135}, {"order": "spins opposed in all of the Fe1–Fe2 pairs at 2.45 Å, none of the Fe1–Fe3 pairs at 2.48 Å, none of the Fe1–Fe2 pairs at 2.60 Å and all of the Fe2–Fe3 pairs at 2.87 Å", "energy_meV_per_magnetic_atom": 161}]}, "ground_state": {"method": "r²SCAN", "program": "dft", "energy_above_hull_meV_per_atom": 89}, "notes_on_the_results": {"notes": ["By their coarse meshes of k-points, the list's energies can be several meV off.", "The polarisation is averaged over about 0.1 eV, and is negative since it favours the minority spin.", "This is the lowest state found from 28 collinear starts. The list's distances and energies, per Fe, are from rougher runs with fewer k-points, on the structure relaxed from parallel spins. With the two compared states relaxed and with the full k-points, the best other state lies 110 meV per Fe higher. The list leaves out further states, from +176 up."]}}